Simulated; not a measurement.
{"formula": "Fe2Pd8As", "space_group": "C2/m", "property": "electric field gradients and quadrupole couplings", "method": {"name": "r²SCAN", "program": "dft", "known_error": "In our tests on 74 crystals, none a known magnet or with a U, 83 quadrupole couplings lay typically 10% from the measured ones, but small ones can be far off, and in four salts with nearly degenerate d orbitals Fe's Mössbauer splittings were mostly 1.6 to 3 times too large."}, "notes": ["The gradients are for atoms at rest. Vzz is the tensor's principal value of largest size. A coupling is the size of eQVzz/h, for the isotope's tabulated quadrupole moment Q (Stone, IAEA, INDC(NDS)-0833, 2021). A site's number counts its element's sites in the structure's order.", "The gradients are those of the magnetic state, whose order, uneven filling of the orbitals or slight distortion can give a site a gradient or an asymmetry that the structure's symmetry forbids. Where it makes a site's atoms differ, the largest is given. An NQR line leaves out the hyperfine field of that order, which would split it.", "The remaining notes are on the crystal's structure and ground state.", "r²SCAN puts the magnetic metals Cr, Fe and Co too low in energy beside many of their compounds, so one that has been made can seem unstable, most of all where that element is among its competing phases.", "r²SCAN can give a metal moments that are too large, or that the real one lacks, and can choose the wrong order."], "caution": "Some of these results are doubtful; see the notes after them.", "values": {"sites": {"Fe": {"Vzz_1e21_V_per_m2": -2.02, "asymmetry": 0.07}, "Pd1": {"Vzz_1e21_V_per_m2": null}, "Pd2": {"Vzz_1e21_V_per_m2": null}, "Pd3": {"Vzz_1e21_V_per_m2": null}, "Pd4": {"Vzz_1e21_V_per_m2": null}, "As": {"Vzz_1e21_V_per_m2": -6.53, "asymmetry": 0.73, "Vzz_axis": "at 15° to its shortest bond (to Pd)", "isotope": "75As", "quadrupole_coupling_size_MHz": 49.1, "highest_NQR_line_MHz": 26.6}}}, "structure": {"cell": {"a": 13.809, "b": 4.082, "c": 5.888, "beta": 102.85}, "sites": [["Fe", "4i", 0.2836, 0, 0.3419], ["Pd", "4i", 0.097, 0, 0.4583], ["Pd", "4i", 0.1717, 0, 0.9278], ["Pd", "4i", 0.337, 0, 0.7718], ["Pd", "4i", 0.462, 0, 0.2459], ["As", "2a", 0, 0, 0]], "relaxed_in": "r²SCAN", "starting_structure": "a calculated one from the Alexandria database"}, "ground_state": {"method": "r²SCAN", "program": "dft", "energy_above_hull_meV_per_atom": 64, "magnetic_order": "ferromagnetic"}, "notes_on_the_results": {"notes": ["In 10²¹ V/m², Vzz comes out as +2.08 (asymmetry 0.48) at Pd1, −1.85 (asymmetry 0.75) at Pd2, +4.54 (asymmetry 0.87) at Pd3 and −4.89 (asymmetry 0.62) at Pd4. That isn't given as a value, since it's what is left of large parts that cancel, on which our codes have disagreed.", "By Löwdin's projections, As's p orbital along the axis of Vzz holds 1.19 electrons, and the two across it 1.14 each on average. These counts move charge from anions to cations, so they compare only between sites with like neighbours, and to about 0.03 electron. In our tests an imbalance of under 0.2 electron followed the gradient poorly.", "At Fe, a coarser mesh of k-points may change the gradient by up to a quarter, or by 0.04 × 10²¹ V/m² where it is small.", "Where the asymmetry is near 1, Vzz's sign and axis say little."]}, "run_times": {"this_property": ["r²SCAN single point with electric field gradients, 2 runs (11 atoms, spin-polarised): 63 s (588 k-points) and 2.2 min (1,280 k-points) on 16 vCPUs (AMD EPYC).", "r²SCAN single point (11 atoms, 640 k-points, spin-polarised): 85 s on 16 vCPUs (AMD EPYC).", "Together these used 75 vCPU-minutes."]}}